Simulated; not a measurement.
{"formula": "Sc4Ti2Ge3N3", "space_group": "C2/c", "property": "electric field gradients and quadrupole couplings", "method": {"name": "r²SCAN", "program": "dft", "known_error": "In our tests on 74 crystals, 83 quadrupole couplings of various elements lay typically 10% from the measured ones, and within 25% four times in five, though small ones can be far off."}, "notes": ["The gradients are for atoms at rest. Vzz is the tensor's principal value of largest size. A coupling is the size of eQVzz/h, for the isotope's tabulated quadrupole moment Q (Stone, IAEA, INDC(NDS)-0833, 2021). A site's number counts its element's sites in the structure's order."], "values": {"sites": {"Sc1": {"Vzz_1e21_V_per_m2": 0.5, "asymmetry": 0.36, "Vzz_axis": "at 18° to its shortest bond (to N)", "isotope": "45Sc", "quadrupole_coupling_size_MHz": 2.68, "highest_NQR_line_MHz": 0.566}, "Sc2": {"Vzz_1e21_V_per_m2": 0.37, "asymmetry": 0.22, "Vzz_axis": "at 23° to its shortest bond (to N)", "isotope": "45Sc", "quadrupole_coupling_size_MHz": 1.99, "highest_NQR_line_MHz": 0.424}, "Ti": {"Vzz_1e21_V_per_m2": 1.72, "asymmetry": 0.32, "isotope": "49Ti", "quadrupole_coupling_size_MHz": 10.3, "highest_NQR_line_MHz": 2.18}, "Ge1": {"Vzz_1e21_V_per_m2": -19.4, "asymmetry": 0.04, "isotope": "73Ge", "quadrupole_coupling_size_MHz": 92.0, "highest_NQR_line_MHz": 15.3}, "Ge2": {"Vzz_1e21_V_per_m2": -19.5, "asymmetry": 0.01, "isotope": "73Ge", "quadrupole_coupling_size_MHz": 92.2, "highest_NQR_line_MHz": 15.4}, "N1": {"Vzz_1e21_V_per_m2": -0.09, "asymmetry": 0.69, "isotope": "14N", "quadrupole_coupling_size_MHz": 0.045, "highest_NQR_line_MHz": 0.042}, "N2": {"Vzz_1e21_V_per_m2": -0.13, "asymmetry": 0.62, "isotope": "14N", "quadrupole_coupling_size_MHz": 0.063, "highest_NQR_line_MHz": 0.057}}}, "structure": {"cell": {"a": 9.542, "b": 5.52, "c": 13.528, "beta": 103.62}, "sites": [["Sc", "8f", 0.1149, 0.0795, 0.0939], ["Sc", "8f", 0.2167, 0.0852, 0.4061], ["Ti", "8f", 0.0579, 0.4157, 0.9201], ["Ge", "4e", 0, 0.8664, 0.25], ["Ge", "8f", 0.1417, 0.4423, 0.2492], ["N", "4c", 0.25, 0.25, 0], ["N", "8f", 0.0814, 0.2555, 0.4999]], "relaxed_in": "r²SCAN", "starting_structure": "a calculated one from the Open Quantum Materials Database"}, "ground_state": {"method": "r²SCAN", "program": "dft", "energy_above_hull_meV_per_atom": 66, "magnetic_order": "none"}, "notes_on_the_results": {"notes": ["At Ti, Ge1, Ge2, N1 and N2, a coarser mesh of k-points may change the gradient by up to a quarter, or by 0.04 × 10²¹ V/m² where it is small."]}, "run_times": {"this_property": ["r²SCAN single point with electric field gradients, 2 runs (24 atoms): 29 s (300 k-points) and 57 s (576 k-points) on 16 vCPUs (Intel Xeon)."]}}